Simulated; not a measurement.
{"formula": "Sc3TaO7", "space_group": "C222_1", "property": "Seebeck coefficient against doping and temperature", "of": {"carriers": "electrons"}, "method": {"name": "Boltzmann equation at a constant relaxation time, on r²SCAN's bands with spin–orbit coupling", "program": "The DFT code and BoltzTraP2 26.3.1", "known_error": "In our only tests with gaps over 1 eV in r²SCAN, on three oxides and TiCoSb, whose gaps reach 2.2 eV, it fell short of all 14 measured coefficients, typically by a third."}, "notes": ["BoltzTraP2 interpolated the bands from 90 k-points that symmetry leaves distinct, and misses further points near the edges by about 2 meV.", "Each mass is that of one parabolic band with as many electrons and the same conductivity or Seebeck coefficient.", "The values without an axis are for grains of all orientations side by side.", "While one sign of carrier conducts, the coefficient depends on how the relaxation time changes with energy, and not on its length. The second set of values has scattering in proportion to the density of states, which in doped crystals missed measurements by more, nearly always falling short, and sometimes had the wrong sign.", "Doping only moves the Fermi level in the static crystal's bands, which is crude at 10²¹ per cm³. Phonon drag and polarons are left out, and whether the crystal can be so doped or so heated isn't calculated.", "The remaining notes are on the crystal's structure and ground state.", "In a wide-gap oxide of Ti, V, Nb, Ta, Mo or W, the gap in r²SCAN is typically 0 to 15% below the measured edge of absorption, by our tests."], "caution": "Some of these results are doubtful; see the notes after them.", "structure": {"cell": {"a": 7.227, "b": 10.016, "c": 7.079}, "sites": [["Sc", "4a", 0.0466, 0, 0], ["Sc", "8c", 0.2302, 0.2649, 0.2396], ["Ta", "4a", 0.5034, 0, 0], ["O", "4b", 0, 0.1453, 0.25], ["O", "4b", 0, 0.417, 0.25], ["O", "4b", 0, 0.8743, 0.25], ["O", "8c", 0.1805, 0.367, 0.943], ["O", "8c", 0.2148, 0.3749, 0.5269]], "relaxed_in": "r²SCAN", "starting_structure": "a guess, made by putting other elements into another crystal's structure, and relaxing or resizing it with learned potentials"}, "values": {"net_doping_per_cm3": [1e+18, 1e+19, 1e+20, 1e+21], "seebeck_coefficient_microvolt_per_K": {"300 K": [-609, -412, -229, -101], "600 K": [-735, -537, -342, -164], "900 K": [-786, -588, -390, -198]}, "seebeck_coefficient_with_scattering_by_density_of_states_microvolt_per_K": {"300 K": [-519, -322, -136, -10], "600 K": [-636, -438, -244, -73], "900 K": [-706, -508, -311, -126]}, "seebeck_coefficient_by_axis_microvolt_per_K": {"a": {"300 K": [-586, -389, -205, -78], "600 K": [-703, -505, -310, -131], "900 K": [-755, -557, -359, -167]}, "b": {"300 K": [-624, -427, -240, -88], "600 K": [-729, -530, -334, -150], "900 K": [-776, -578, -380, -187]}, "c": {"300 K": [-615, -418, -235, -116], "600 K": [-750, -552, -357, -180], "900 K": [-800, -601, -404, -211]}}, "conductivity_over_relaxation_time_1e18_per_ohm_m_s": {"300 K": [0.012, 0.12, 1.1, 7.8], "600 K": [0.0071, 0.071, 0.69, 5.7], "900 K": [0.0048, 0.048, 0.48, 4.2]}, "conductivity_over_relaxation_time_by_axis_1e18_per_ohm_m_s": {"a": {"300 K": [0.0095, 0.094, 0.84, 4.8], "600 K": [0.0046, 0.046, 0.44, 3.2], "900 K": [0.0027, 0.027, 0.26, 2.1]}, "b": {"300 K": [0.0084, 0.083, 0.82, 6.1], "600 K": [0.0052, 0.052, 0.51, 4.1], "900 K": [0.0034, 0.034, 0.33, 2.9]}, "c": {"300 K": [0.017, 0.17, 1.6, 12], "600 K": [0.012, 0.12, 1.1, 9.8], "900 K": [0.0085, 0.084, 0.84, 7.6]}}, "fermi_level_above_the_conduction_band_bottom_eV": {"300 K": [-0.12, -0.06, 0.01, 0.1], "600 K": [-0.31, -0.19, -0.07, 0.06], "900 K": [-0.54, -0.36, -0.18, 0.01]}, "conductivity_mass_in_electron_masses": {"300 K": [2.4, 2.4, 2.6, 3.6], "600 K": [3.9, 4.0, 4.1, 5.0], "900 K": [5.8, 5.8, 5.9, 6.7]}, "seebeck_mass_in_electron_masses": {"300 K": [2.5, 2.5, 2.6, 3.6], "600 K": [3.2, 3.2, 3.3, 3.5], "900 K": [3.2, 3.2, 3.2, 3.1]}, "highest_power_factor_over_relaxation_time_1e10_W_per_m_K2_s": {"300 K": 8.1, "600 K": 15, "900 K": 16}, "doping_at_that_power_factor_per_cm3": {"300 K": 7e+20, "600 K": 9e+20, "900 K": 1e+21}, "seebeck_coefficient_at_that_power_factor_microvolt_per_K": {"300 K": -118, "600 K": -172, "900 K": -198}, "gap_of_these_bands_eV": 3.94}, "ground_state": {"method": "r²SCAN", "program": "dft", "energy_above_hull_meV_per_atom": 95, "magnetic_order": "none"}, "notes_on_the_results": {"notes": ["The bands have a gap of 3.94 eV, against a gap of 3.97 eV without spin–orbit coupling.", "Within 0.3 eV of their bottom, the conduction bands have minima at Γ (one valley), at Γ (one valley, 0.06 eV higher), at the zone-boundary point k = (0, 1, 0) (one valley, in one spin–orbit branch, 0.13 eV higher) and at the zone-boundary point k = (0, 0, 0.5) (one valley, in one spin–orbit branch, 0.23 eV higher). Here k is in the reciprocal axes of the conventional cell. Valleys with a barrier of under 15 meV between them count as one. Where the coupling parts the spins, a valley that is named for a point may lie beside it.", "The highest power factor is sought among the dopings of 10¹⁷ to 10²¹ per cm³ that give the coefficient the carriers' own sign, and leave the Fermi level within 0.5 eV of the gap. At 900 K it is still rising at one of those limits.", "The remaining notes are on the crystal's structure and ground state.", "Learned potentials relaxed some other structures of this formula and put them higher, and DFT didn't calculate them, so one may still be lower."]}, "run_times": {"this_property": ["r²SCAN+SOC single point with band energies, 2 runs (22 atoms, 48 k-points): 34 s (bands at 36 k-points) and 50 s (bands at 90 k-points) on 16 vCPUs (AMD EPYC).", "BoltzTraP2, band interpolation and Boltzmann transport (22 atoms, 42 bands, 90 irreducible k-points): 11 s on 4 vCPUs (Intel Xeon).", "BoltzTraP2, band interpolation and search for valleys (22 atoms, 42 bands, 90 irreducible k-points): 2 s on 4 vCPUs (Intel Xeon).", "Together these used 23 vCPU-minutes."]}}